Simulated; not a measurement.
{"formula": "Ba2NdMoO6", "space_group": "P-1", "property": "band gap and magnetic moments under pressure", "method": {"name": "r²SCAN+U (U = 2.7 eV on Mo), from cells of slightly less and more volume with the shape and atoms relaxed, at 0 K", "program": "our DFT code", "known_error": "In our tests of r²SCAN on nine mostly stiff crystals without moments, the gap's dE/d ln V was on average 1.0 eV from the measured one and its dE/dP 7 meV per GPa, though a soft crystal's error per GPa can be many times that, and those tests say nothing of a magnet's slopes; none of those tests used our PAW files with 4f in the core."}, "notes": ["The remaining notes are on the crystal's structure and ground state.", "The crystal's structure is within 0.1 Å of space group C2/m.", "Nd is calculated as trivalent, with its 4f electrons held in the core, so their moment and levels are left out. Its PAW file is pslibrary's, regenerated with an added f projector that was set by agreement with VASP.", "The gap in r²SCAN+U may be too narrow, but a U on Mo or W can also open a gap in a crystal that is really a metal.", "r²SCAN+U can choose the wrong magnetic order, or give one to a crystal that really has none.", "A U can give moments to a compound with one d electron that really has none, as it does the metal SrVO₃, and VO₂, whose ions really pair."], "caution": "Some of these results are doubtful; see the notes after them.", "structure": {"cell": {"a": 6.042, "b": 6.007, "c": 6.081, "alpha": 59.7, "beta": 59.82, "gamma": 88.65}, "sites": [["Ba", "2i", 0.2591, 0.7552, 0.4929], ["Nd", "1a", 0, 0, 0], ["Mo", "1e", 0.5, 0.5, 0], ["O", "2i", 0.2177, 0.6636, 0.055], ["O", "2i", 0.3013, 0.2394, 0.4643], ["O", "2i", 0.3039, 0.2341, -0.0021]], "relaxed_in": "r²SCAN+U (U = 2.7 eV on Mo)", "starting_structure": "a measured one from the Crystallography Open Database"}, "values": {"gap_slope_with_pressure_meV_per_GPa": null, "gap_slope_with_log_volume_eV": null, "least_direct_gap_slope_with_log_volume_eV": null, "log_moment_slope_with_log_volume": 0.38, "hydrostatic_bulk_modulus_GPa": 134}, "ground_state": {"method": "r²SCAN+U", "program": "our DFT code", "energy_above_hull_meV_per_atom": 4, "band_gap_eV": 0.94, "magnetic_order_without_4f_moments": "antiferromagnetic"}, "notes_on_the_results": {"notes": ["With 2% less and more volume (steps of 0.02 in ln V), and the shape and atoms relaxed, in the same magnetic order, the pressure changes by +2.78 and −2.59 GPa, which is a bulk modulus of 134 GPa. Each 1% of volume changes a by 0.38%, b by 0.39% and c by 0.37%, and the angles too.", "The r²SCAN+U gap changes by −14 meV when squeezed and by +22 meV when stretched. Those make no single slope. The squeezed side alone gives a dE/d ln V of 0.70 eV and the stretched side 1.11, and neither counts as a result.", "The least direct gap changes by +7 meV when squeezed and by +11 meV when stretched. Those make no single slope. The squeezed side alone gives a dE/d ln V of −0.37 eV and the stretched side 0.57, and neither counts as a result.", "The integral of the spin density's size, which is 0.12 μB per atom, changes by −0.79% when squeezed and by +0.72% when stretched, so d ln m/d ln V is 0.38."]}, "run_times": {"this_property": ["Our DFT code, r²SCAN+U relaxation in a fixed cell, 11 runs (20 atoms, 108 k-points, spin-polarised): from 49 s (1 step) to 2.8 min (5 steps) on 16 vCPUs (AMD EPYC), summing to 20 min.", "Our DFT code, r²SCAN+U single point with band energies, 3 runs (20 atoms, 108 k-points, spin-polarised): from 36 s to 44 s (both of those: bands at 36 k-points) on 16 vCPUs (AMD EPYC), summing to 2.0 min.", "Together these used 6.0 vCPU-hours."]}}